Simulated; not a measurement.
{"formula": "CaAuSb", "space_group": "P6_3mc", "property": "Bader charges", "method": {"name": "r²SCAN, with Bader's analysis of the density", "program": "our DFT code", "known_error": "In our tests on over 100 crystals, our DFT code's and VASP's mean charges of an element differed by 0.01 e in the median, and by about 0.3 e at most, in perchlorates, where our DFT code's match a calculation with all the electrons."}, "notes": ["A Bader charge is not an oxidation state: in a salt it's usually smaller, and in an alloy it also counts how the atoms share the space.", "Our own script averages the atoms' charges, and gives any maximum of the density on a bond between two like atoms of a non-metal or metalloid to those atoms.", "Electrons between the atoms, as in an electride, count as an atom's unless the density has a maximum there.", "The values leave out spin–orbit coupling."], "structure": {"cell": {"a": 4.652, "c": 8.045}, "sites": [["Ca", "2a", 0, 0, 0], ["Au", "2b", "1/3", "2/3", 0.2132], ["Sb", "2b", "1/3", "2/3", 0.7688]], "relaxed_in": "r²SCAN", "starting_structure": "a calculated one from the Materials Cloud three-dimensional crystals database, as copied in the data set Massive Atomic Diversity"}, "values": {"mean_charges_e": {"Ca": 1.46, "Au": -0.94, "Sb": -0.52}, "mean_basin_volumes_Å3": {"Ca": 14.4, "Au": 29.0, "Sb": 31.9}}, "ground_state": {"method": "r²SCAN", "program": "our DFT code", "energy_above_hull_meV_per_atom": 0, "magnetic_order": "none"}, "run_times": {"this_property": ["Our DFT code, r²SCAN single point with Bader charges (6 atoms, 726 k-points): 15 s on 4 vCPUs (AMD EPYC)."]}}